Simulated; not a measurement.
{"formula": "Mg14ZnFeO16", "space_group": "P4/mmm", "property": "Bader charges", "method": {"name": "r²SCAN+U (U = 2.5 eV on Fe), with Bader's analysis of the density", "program": "our DFT code", "known_error": "In our tests on over 100 crystals, our DFT code's and VASP's mean charges of an element differed by 0.01 e in the median, and by about 0.3 e at most, in perchlorates, where our DFT code's match a calculation with all the electrons."}, "notes": ["Sites are numbered by element in the order of the structure's list, and are given only where an element's atoms differ by 0.05 e or more.", "A Bader charge is not an oxidation state: in a salt it's usually smaller, and in an alloy it also counts how the atoms share the space.", "Our own script averages the atoms' charges, and gives any maximum of the density on a bond between two like atoms of a non-metal or metalloid to those atoms.", "The remaining notes are on the crystal's structure and ground state.", "In our tests on oxides, the gap in r²SCAN with a U missed measured ones by 0.5 eV on average, and was about as often too wide as too narrow.", "r²SCAN+U can choose the wrong magnetic order, or give one to a crystal that really has none."], "caution": "The crystal's structure or ground state is in some doubt; see the notes after the results.", "structure": {"cell": {"a": 8.453, "c": 4.204}, "sites": [["Mg", "2e", 0, 0.5, 0.5], ["Mg", "4k", 0.25, 0.25, 0.5], ["Mg", "4l", 0.2496, 0, 0], ["Mg", "4n", 0.2472, 0.5, 0], ["Zn", "1b", 0, 0, 0.5], ["Fe", "1d", 0.5, 0.5, 0.5], ["O", "1a", 0, 0, 0], ["O", "1c", 0.5, 0.5, 0], ["O", "2f", 0, 0.5, 0], ["O", "4j", 0.2502, 0.2502, 0], ["O", "4m", 0.2523, 0, 0.5], ["O", "4o", 0.244, 0.5, 0.5]], "relaxed_in": "r²SCAN+U (U = 2.5 eV on Fe)", "starting_structure": "a calculated one from the Materials Project"}, "values": {"mean_charges_e": {"Mg": 1.74, "Zn": 1.3, "Fe": 1.39, "O": -1.69}, "charges_of_unlike_sites_e": {"O1": -1.6, "O2": -1.62, "O3": -1.74, "O4": -1.74, "O5": -1.67, "O6": -1.69}, "mean_basin_volumes_Å3": {"Mg": 4.5, "Zn": 8.5, "Fe": 9.0, "O": 13.8}}, "ground_state": {"method": "r²SCAN+U", "program": "our DFT code", "energy_above_hull_meV_per_atom": 10, "magnetic_order": "antiferromagnetic"}, "notes_on_the_results": {"notes": ["The remaining notes are on the crystal's structure and ground state.", "The lowest calculated mixture of competing phases rests on the fitted energy of Fe, with which that metal's compounds are usually off by 0.1 eV for each of its atoms, and seldom by over 0.3. Alloys and other metal-rich compounds of Fe are left out in r²SCAN+U, and one of them might lower the mixture."]}, "run_times": {"this_property": ["Our DFT code, r²SCAN+U single point with Bader charges (64 atoms, 5×5×5 k-mesh, spin-polarised): 41 s on 16 vCPUs (AMD EPYC)."]}}